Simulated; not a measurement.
{"formula": "La4PtAu", "space_group": "P2_1/m", "property": "magnetic moments under pressure", "method": {"name": "r²SCAN, from cells of slightly less and more volume with the shape and atoms relaxed, at 0 K", "program": "dft", "known_error": "In our tests of r²SCAN on three strongly magnetic metals, the net moment's fall with pressure was within 12% of the measured one in two of them, but three times too small in YFe₂, and in 29 crystals whose d ln m/d ln V was 1 or more, another meta-GGA found no magnetic order in half, and typically differed by a factor of two in the rest."}, "notes": ["The values leave out spin–orbit coupling."], "caution": "The crystal's structure or ground state is in some doubt; see the notes after the results.", "structure": {"cell": {"a": 6.667, "b": 7.353, "c": 8.121, "beta": 107.91}, "sites": [["La", "2e", 0.0675, 0.25, 0.4012], ["La", "2e", 0.0686, 0.25, 0.8825], ["La", "4f", 0.4945, 0.0018, 0.2596], ["Pt", "2e", 0.7229, 0.25, 0.5554], ["Au", "2e", 0.7192, 0.25, 0.0556]], "relaxed_in": "r²SCAN", "starting_structure": "a calculated one from the Alexandria database"}, "values": {"log_moment_slope_with_log_volume": 5.23, "hydrostatic_bulk_modulus_GPa": 36.7}, "ground_state": {"method": "r²SCAN", "program": "dft", "energy_above_hull_meV_per_atom": 36, "magnetic_order": "antiferromagnetic"}, "notes_on_the_results": {"notes": ["With 2% less and more volume (steps of 0.02 in ln V), and the shape and atoms relaxed, in the same magnetic order, the pressure changes by +0.76 and −0.71 GPa, which is a bulk modulus of 36.7 GPa. Each 1% of volume changes a by 0.40%, b by 0.49% and c by 0.07%, and the angles too.", "The integral of the spin density's size, which is 0.23 μB per atom, changes by −12.35% when squeezed and by +8.56% when stretched, so d ln m/d ln V is 5.23.", "The remaining notes are on the crystal's structure and ground state.", "Only some starts reach its moments, and DFT often gives such a metal moments that the real one lacks, so this one's may not be real."]}, "run_times": {"this_property": ["r²SCAN relaxation in a fixed cell, 9 runs (12 atoms, 252 k-points, spin-polarised): from 3.8 min (1 step) to 8.6 min (4 steps) on 16 vCPUs (Intel Xeon), summing to 54 min."]}}